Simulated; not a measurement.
{"material": "amorphous Al₆₀Hf₄₀ oxide", "nominal_atomic_percent": {"Al": 22.22, "Hf": 14.81, "O": 62.96}, "how_its_cells_were_made": "The learned potential PET-MAD-S 1.6 cooled 6 melts of about 99 atoms (starting temperature 3600 to 4400 K) at 80 to 97 K/ps, with its pressure corrected to DFT's, to 45% of their starting temperature, and then to 300 K in a few ps. VASP, in r²SCAN+rVV10 without spin, then relaxed each glass's atoms and volume at 0 K. Springs kept the hot anions from pairing. So fast a quench leaves more disorder than a real glass has, and the composition may really crystallise or unmix.", "cell": "Number 5 of 6. One cell's values scatter about the glass's.", "atoms_in_the_cell": {"Al": 22, "Hf": 15, "O": 63}, "structure": {"method": "A learned potential's quench, last relaxed in r²SCAN+rVV10 by our DFT code.", "cubic_cell_side_angstrom": 10.387, "positions_angstrom": {"Al": [[7.53, 9.41, 8.44], [6.55, 3.87, 6.06], [0.73, 2.9, 7.9], [5.56, 6.35, 4.11], [8.17, 1.81, 6.92], [4.73, 9.36, 7.0], [5.77, 4.2, 2.07], [3.13, 5.09, 3.79], [8.31, 4.42, 3.61], [7.19, 1.6, 3.65], [2.33, 2.13, 3.91], [5.01, 8.97, 0.07], [2.42, 8.38, 8.24], [4.57, 1.33, 1.8], [5.1, 1.25, 5.48], [2.53, 7.38, 5.22], [9.89, 0.54, 3.92], [4.9, 5.57, 9.94], [2.04, 0.1, 5.54], [3.29, 3.32, 6.28], [2.1, 5.07, 8.57], [4.53, 6.09, 6.91]], "Hf": [[2.45, 3.21, 0.71], [10.34, 8.17, 4.26], [0.83, 10.03, 0.73], [5.66, 9.23, 3.46], [7.97, 9.95, 1.22], [3.2, 0.84, 8.67], [7.44, 7.24, 6.49], [8.95, 2.67, 1.28], [7.95, 6.61, 1.62], [10.17, 7.44, 9.45], [2.92, 7.18, 1.61], [0.48, 5.32, 2.25], [7.43, 4.89, 9.02], [6.38, 2.03, 9.4], [9.92, 5.33, 5.95]], "O": [[3.43, 4.78, 7.35], [3.8, 6.15, 5.14], [8.99, 1.91, 3.3], [7.49, 10.27, 3.19], [1.6, 6.79, 8.49], [7.09, 3.24, 2.81], [7.19, 3.2, 7.58], [9.42, 8.72, 0.41], [4.44, 7.27, 0.25], [2.49, 4.71, 2.14], [10.34, 9.75, 2.67], [4.88, 0.81, 7.38], [9.56, 9.72, 5.15], [9.84, 2.08, 7.14], [0.98, 1.21, 4.57], [3.93, 9.24, 8.99], [8.92, 7.03, 5.26], [6.29, 5.38, 0.77], [5.69, 6.2, 8.41], [2.39, 2.31, 7.48], [4.9, 9.94, 1.58], [8.63, 6.2, 10.08], [2.8, 1.69, 2.29], [1.02, 6.57, 0.71], [10.13, 4.7, 4.07], [8.46, 5.64, 7.43], [4.59, 1.29, 10.05], [0.55, 3.27, 1.54], [9.64, 7.03, 2.68], [5.62, 3.86, 9.34], [4.87, 9.81, 5.28], [4.63, 3.08, 1.38], [6.35, 8.77, 7.33], [6.7, 9.35, 9.99], [1.25, 3.68, 9.42], [6.06, 5.62, 5.98], [2.34, 9.93, 7.19], [3.25, 4.97, 10.04], [5.38, 1.22, 3.5], [2.49, 3.72, 4.7], [7.66, 0.75, 8.25], [4.82, 4.9, 3.34], [1.97, 8.97, 4.69], [4.5, 7.55, 3.03], [6.38, 7.8, 4.79], [7.07, 1.55, 5.47], [3.28, 1.37, 5.21], [9.58, 0.88, 0.65], [5.0, 3.08, 5.83], [0.92, 6.88, 5.75], [1.12, 9.06, 9.34], [0.85, 4.52, 7.19], [7.07, 1.39, 0.88], [8.17, 3.28, 9.92], [1.96, 6.59, 3.46], [1.91, 1.2, 10.2], [7.13, 5.77, 3.3], [6.95, 8.25, 1.92], [2.37, 8.97, 1.47], [8.11, 4.08, 5.3], [3.66, 7.77, 6.92], [8.92, 4.68, 1.86], [8.76, 8.22, 8.05]]}}, "density": {"method": "The volume that VASP's r²SCAN+rVV10 gave after the learned potential's quench.", "known_error": "It was 4% from the measured density (root mean square) in 45 oxide glasses and dense films.", "g_per_cm3": 6.34}, "thermal_conductivity": {"method": "Calculated by the harmonic theory of Allen and Feldman, in r²SCAN+rVV10 without spin, by our plane-wave PAW DFT code. That relaxed the cell's atoms again at its volume, to 0.003 eV/Å, and found its force constants by perturbation theory, at 500 eV and Γ. They were interpolated to 4×4×4 wavevectors, with the long-ranged forces of the Born charges. A mode's diffusivity sums its couplings to the others by the heat flux, and we gave that sum's delta function a Gaussian's standard deviation of 1.4 meV, which is four spacings of the lower half of the modes. The modes have Bose–Einstein statistics, and the structure is frozen at every temperature. Anharmonicity, the long free paths of sound waves, any electrons' heat and a film's interfaces are left out.", "known_error": "It usually reads low, and it failed its check on films. For about 55 bulk oxide glasses at room temperature, it gave a median 0.8 of the measured value, and 0.65 to 1.1 for eight in ten. About a quarter of those were measured as diffusivities, which we multiplied by our own heat capacities. For 19 oxide and nitride films the median was 0.8 too, but that range was 0.5 to 1.6, and it predicted the changes between one laboratory's films no better than assuming none. In–Zn and In–Ga–Zn oxides read 0.45 to 0.75, and no oxide of Hf or Zr could be checked. Other temperatures are nearly unchecked, and the cold values can be much lower still, as Si₃N₄'s was at 100 K.", "at_300_k_w_per_m_k": 1.04, "along_x_y_and_z_at_300_k_w_per_m_k": [1.06, 1.09, 0.97], "by_temperature_w_per_m_k": {"100 K": 0.41, "150 K": 0.628, "200 K": 0.805, "250 K": 0.94, "300 K": 1.04, "400 K": 1.17, "500 K": 1.24, "600 K": 1.29}}, "dielectric_response": {"method": "Perturbation theory in r²SCAN+rVV10 by our DFT code, on a shifted 2×2×2 mesh, with the ions' part from the harmonic modes at Γ. One soft mode can dominate that part in a cell.", "known_error": "These weren't themselves checked against measurements. In 356 oxide cells both constants were a median 2% above those of a method in VASP, whose static constant erred by about 25% against measured oxides. That one was 1.6 to 1.8 times too high for five of nine films with much La or Zr, and only 0.4 to 0.6 of the four highest measured constants, those of Nb₂O₅, SrTa₂O₆, LaLuO₃ and a bismuth borate.", "electronic_dielectric_constant": 3.59, "static_dielectric_constant": 14.2, "mean_born_charges_e": {"Al": 2.93, "Hf": 4.78, "O": -2.16}}, "run_times": ["r²SCAN+rVV10 relaxation, perturbation theory with a field and Allen–Feldman sums in our DFT code (100 atoms): 509 s on 16 vCPUs (AMD EPYC)."]}